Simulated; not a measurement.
{"formula": "C11H13CrNO5S", "space_group": "P-1", "property": "electric field gradients and quadrupole couplings", "method": {"name": "r²SCAN+rVV10", "program": "dft", "known_error": "In our tests on 74 crystals, 83 quadrupole couplings of various elements lay typically 10% from the measured ones, and within 25% four times in five, though small ones can be far off."}, "notes": ["The gradients are for atoms at rest. Vzz is the tensor's principal value of largest size. A coupling is the size of eQVzz/h, for the isotope's tabulated quadrupole moment Q (Stone, IAEA, INDC(NDS)-0833, 2021). A site's number counts its element's sites in the structure's order.", "Our tests had no ²H, and no ¹⁴N in a molecule. Where water or a CH₃, NH₃ or NH₄ group turns, a measured coupling is an average, and can be far smaller.", "The remaining notes are on the crystal's structure and ground state.", "In a crystal of molecules, the gap in r²SCAN+rVV10 was typically 35 to 45% narrower than by G₀W₀ in our tests."], "caution": "Some of these results are doubtful; see the notes after them.", "structure": {"cell": {"a": 6.687, "b": 8.577, "c": 11.922, "alpha": 71.79, "beta": 86.13, "gamma": 82.76}, "sites": [["N", "2i", 0.1728, 0.3311, 0.3301], ["H", "2i", 0.0321, 0.5552, 0.5749], ["H", "2i", 0.0643, 0.4787, 0.7289], ["H", "2i", 0.073, 0.8012, 0.9074], ["H", "2i", 0.1382, 0.5769, 0.3338], ["H", "2i", 0.1514, 0.8335, 0.7568], ["H", "2i", 0.1522, 0.5477, 0.1181], ["H", "2i", 0.1741, 0.2274, 0.4002], ["H", "2i", 0.2129, 0.6364, 0.8649], ["H", "2i", 0.2041, 0.8451, 0.5676], ["H", "2i", 0.2717, 0.7499, 0.4545], ["H", "2i", 0.3615, 0.4479, 0.0579], ["H", "2i", 0.3984, 0.5611, 0.1548], ["H", "2i", 0.4636, 0.7983, 0.5306], ["Cr", "2i", 0.4282, 0.1342, 0.7704], ["C", "2i", 0.0473, 0.4773, 0.3398], ["C", "2i", 0.1912, 0.77, 0.8481], ["C", "2i", 0.2159, 0.1506, 0.6731], ["C", "2i", 0.2764, 0.2165, 0.8795], ["C", "2i", 0.2951, 0.3261, 0.2382], ["C", "2i", 0.3013, 0.479, 0.1362], ["C", "2i", 0.3122, 0.8362, 0.4969], ["C", "2i", 0.3236, 0.876, 0.1603], ["C", "2i", 0.4114, 0.0173, 0.3134], ["C", "2i", 0.4126, 0.1792, 0.2369], ["C", "2i", 0.4585, 0.3439, 0.6814], ["O", "2i", 0.0948, 0.1695, 0.6032], ["O", "2i", 0.1659, 0.8796, 0.1254], ["O", "2i", 0.1836, 0.2779, 0.9435], ["O", "2i", 0.3036, -0.0004, 0.4137], ["O", "2i", 0.4685, 0.483, 0.6293], ["S", "2i", 0.4196, 0.8384, 0.8813]], "relaxed_in": "r²SCAN+rVV10", "starting_structure": "a measured one from the Crystallography Open Database"}, "values": {"sites": {"N": {"Vzz_1e21_V_per_m2": -6.68, "asymmetry": 0.37, "Vzz_axis": "at 88° to the line to its nearest atom, an H", "isotope": "14N", "quadrupole_coupling_size_MHz": 3.3, "highest_NQR_line_MHz": 2.78}, "H1": {"Vzz_1e21_V_per_m2": 2.81, "asymmetry": 0.08, "isotope": "2H", "quadrupole_coupling_size_MHz": 0.194, "highest_NQR_line_MHz": 0.149}, "H2": {"Vzz_1e21_V_per_m2": 2.75, "asymmetry": 0.07, "isotope": "2H", "quadrupole_coupling_size_MHz": 0.19, "highest_NQR_line_MHz": 0.146}, "H3": {"Vzz_1e21_V_per_m2": 2.73, "asymmetry": 0.04, "isotope": "2H", "quadrupole_coupling_size_MHz": 0.189, "highest_NQR_line_MHz": 0.143}, "H4": {"Vzz_1e21_V_per_m2": 2.74, "asymmetry": 0.07, "isotope": "2H", "quadrupole_coupling_size_MHz": 0.189, "highest_NQR_line_MHz": 0.145}, "H5": {"Vzz_1e21_V_per_m2": 2.86, "asymmetry": 0.03, "isotope": "2H", "quadrupole_coupling_size_MHz": 0.197, "highest_NQR_line_MHz": 0.15}, "H6": {"Vzz_1e21_V_per_m2": 2.75, "asymmetry": 0.05, "isotope": "2H", "quadrupole_coupling_size_MHz": 0.19, "highest_NQR_line_MHz": 0.145}, "H7": {"Vzz_1e21_V_per_m2": 3.39, "asymmetry": 0.17, "isotope": "2H", "quadrupole_coupling_size_MHz": 0.234, "highest_NQR_line_MHz": 0.186}, "H8": {"Vzz_1e21_V_per_m2": 2.78, "asymmetry": 0.04, "isotope": "2H", "quadrupole_coupling_size_MHz": 0.192, "highest_NQR_line_MHz": 0.146}, "H9": {"Vzz_1e21_V_per_m2": 2.82, "asymmetry": 0.09, "isotope": "2H", "quadrupole_coupling_size_MHz": 0.195, "highest_NQR_line_MHz": 0.15}, "H10": {"Vzz_1e21_V_per_m2": 2.8, "asymmetry": 0.09, "isotope": "2H", "quadrupole_coupling_size_MHz": 0.193, "highest_NQR_line_MHz": 0.149}, "H11": {"Vzz_1e21_V_per_m2": 2.8, "asymmetry": 0.04, "isotope": "2H", "quadrupole_coupling_size_MHz": 0.193, "highest_NQR_line_MHz": 0.147}, "H12": {"Vzz_1e21_V_per_m2": 2.74, "asymmetry": 0.02, "isotope": "2H", "quadrupole_coupling_size_MHz": 0.189, "highest_NQR_line_MHz": 0.143}, "H13": {"Vzz_1e21_V_per_m2": 2.78, "asymmetry": 0.08, "isotope": "2H", "quadrupole_coupling_size_MHz": 0.192, "highest_NQR_line_MHz": 0.148}, "Cr": {"Vzz_1e21_V_per_m2": 6.29, "asymmetry": 0.36, "isotope": "53Cr", "quadrupole_coupling_size_MHz": 22.8, "highest_NQR_line_MHz": 11.7}, "C1": {"Vzz_1e21_V_per_m2": 3.31, "asymmetry": 0.06}, "C2": {"Vzz_1e21_V_per_m2": 2.64, "asymmetry": 0.14}, "C3": {"Vzz_1e21_V_per_m2": -6.67, "asymmetry": 0.06}, "C4": {"Vzz_1e21_V_per_m2": -6.57, "asymmetry": 0.08}, "C5": {"Vzz_1e21_V_per_m2": 3.73, "asymmetry": 0.66}, "C6": {"Vzz_1e21_V_per_m2": 1.12, "asymmetry": 0.52}, "C7": {"Vzz_1e21_V_per_m2": 5.08, "asymmetry": 0.05}, "C8": {"Vzz_1e21_V_per_m2": -6.87, "asymmetry": 0.04}, "C9": {"Vzz_1e21_V_per_m2": -6.19, "asymmetry": 0.65}, "C10": {"Vzz_1e21_V_per_m2": 2.32, "asymmetry": 0.28}, "C11": {"Vzz_1e21_V_per_m2": -6.0, "asymmetry": 0.18}, "O1": {"Vzz_1e21_V_per_m2": -0.57, "asymmetry": 0.82, "isotope": "17O", "quadrupole_coupling_size_MHz": 0.35, "highest_NQR_line_MHz": 0.095}, "O2": {"Vzz_1e21_V_per_m2": -1.25, "asymmetry": 0.86, "isotope": "17O", "quadrupole_coupling_size_MHz": 0.776, "highest_NQR_line_MHz": 0.21}, "O3": {"Vzz_1e21_V_per_m2": -0.46, "asymmetry": 0.66, "isotope": "17O", "quadrupole_coupling_size_MHz": 0.282, "highest_NQR_line_MHz": 0.079}, "O4": {"Vzz_1e21_V_per_m2": 14.7, "asymmetry": 0.38, "isotope": "17O", "quadrupole_coupling_size_MHz": 9.07, "highest_NQR_line_MHz": 2.65}, "O5": {"Vzz_1e21_V_per_m2": -1.63, "asymmetry": 0.42, "isotope": "17O", "quadrupole_coupling_size_MHz": 1.01, "highest_NQR_line_MHz": 0.294}, "S": {"Vzz_1e21_V_per_m2": -20.3, "asymmetry": 0.76, "isotope": "33S", "quadrupole_coupling_size_MHz": 34.1, "highest_NQR_line_MHz": 18.6}}}, "ground_state": {"method": "r²SCAN+rVV10", "program": "dft", "energy_above_hull_meV_per_atom": 327, "magnetic_order": "none"}, "notes_on_the_results": {"notes": ["By Löwdin's projections, N's p orbital along the axis of Vzz holds 1.56 electrons, and the two across it 1.24 each on average. These counts move charge from anions to cations, so they compare only between sites with like neighbours, and to about 0.03 electron. In our tests such counts followed large changes of a gradient, but not always those of about 10%.", "Where the asymmetry is near 1, Vzz's sign and axis say little."]}, "run_times": {"this_property": ["r²SCAN+rVV10 single point with electric field gradients (64 atoms, 72 k-points): 60 s on 16 vCPUs (Intel Xeon).", "r²SCAN+rVV10 single point (64 atoms, 72 k-points): 56 s on 16 vCPUs (Intel Xeon).", "Together these used 31 vCPU-minutes."]}}